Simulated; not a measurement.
{"formula": "YPtZnAl2", "space_group": "I4mm", "property": "optical response and colour of a metal", "method": {"name": "r²SCAN", "program": "dft", "known_error": "In our tests on 21 metals, its reflectance near 633 nm missed the measured one by 4 percentage points in the median, but by 19 to 28 in copper, TiN and AuAl₂, and in an earlier test by 38 in VN."}, "notes": ["The spectrum is that of independent particles, without local fields or spin–orbit coupling. The free electrons' damping isn't calculated, but taken as 0.1 eV. The transitions between bands are smeared by 0.1 eV, and their lifetimes, which would smooth peaks and dips, are left out.", "A reflectance is a flat surface's at normal incidence, and the colour is that of its mirror reflection in daylight. They and ε are means over polarisations. The film is free-standing and has that mean ε, and the sunlight is AM1.5G. The sphere is far smaller than the wavelength, and a value for a range is a mean over photon energy.", "The lowest plasmon is taken as the first energy at which ε₁ rises through zero with an ε₂ under 2, or under 5 if that zero is sharp. The strongest peak of energy loss can lie far higher. Over 8 eV ε₁ often grazes zero, so the plasmon can be many eV wide, and another zero could have counted. Its energy hasn't been tested against measurement."], "structure": {"cell": {"a": 4.116, "c": 10.894}, "sites": [["Y", "2a", 0, 0, 0], ["Pt", "2a", 0, 0, 0.374], ["Zn", "2a", 0, 0, 0.6022], ["Al", "4b", 0, 0.5, 0.2463]], "relaxed_in": "r²SCAN", "starting_structure": "a calculated one from the Open Quantum Materials Database"}, "values": {"unscreened_plasma_energy_of_free_electrons_eV": 5.52, "least_unscreened_plasma_energy_over_polarisations_eV": 5.09, "polarisation_of_plasmon_and_onset": "across c", "lowest_plasmon_eV": 14.86, "interband_onset_eV": null, "reflectance_percent": {"450 nm": 52, "550 nm": 54, "633 nm": 59, "650 nm": 61}, "permittivity_at_633_nm": {"ε1": -6.6, "ε2": 14}, "interband_ε2": {"0.5 eV": 48, "0.75 eV": 57, "1 eV": 35, "1.25 eV": 29, "1.5 eV": 19, "2 eV": 13, "3 eV": 11, "5 eV": 8.0}, "plasmonic_quality_−ε1/ε2_at_633_nm": 0.47, "colour_CIELAB": {"L*": 79, "a*": 2, "b*": 2, "C*": 3}, "sunlight_absorbed_by_an_opaque_piece_percent": 35, "daylight_through_a_10_nm_film_percent": 30, "width_of_hyperbolic_range_eV": 0.0, "absorption_of_a_small_sphere_in_water_um2_per_um3": {"400 to 700 nm": 20, "700 to 1350 nm": 4.7}, "mean_interband_ε2_from_800_to_2500_nm": 38}, "ground_state": {"method": "r²SCAN", "program": "dft", "energy_above_hull_meV_per_atom": 58, "magnetic_order": "none"}, "notes_on_the_results": {"notes": ["The free electrons' plasma energy is 5.52 eV (5.7 across c and 5.1 along c). The plasmon is given for light polarised across c, where the crystal conducts best. That polarisation's ε₁ first rises through zero at 4.20 eV, but with an ε₂ of 8.1 that is too damped to count as a plasmon. The lowest zero that is sharp, or has little loss, is the plasmon at 14.86 eV.", "For light polarised across c, the ε₂ of the transitions between bands is already over 1 at 0.3 eV, the lowest energy that is looked at, so no onset is given. A clear window, in which it stays under 1 just above the plasmon, is looked for only where the plasmon lies under 5 eV.", "The absorption of a small sphere of it in water has no strong, clear peak between 0.5 and 5 eV, but rises to 67 μm² per μm³ by 5 eV. The sphere's plasmon needs ε₁ near −3.5 and a small ε₂."]}, "run_times": {"this_property": ["r²SCAN single point with independent-particle optics (5 atoms, 800 k-points, 400-point k-mesh for the optics, 63 bands, k·p interpolation between the k-points): 45 s on 4 vCPUs (AMD EPYC)."]}}